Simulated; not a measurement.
{"formula": "TlBa2PaO6", "space_group": "C2/m", "property": "band gap", "method": {"name": "HSE06, without phonons or spin–orbit coupling, but for the values that name the coupling", "program": "dft", "known_error": "In our three tests on gaps that end in an empty f level, HSE06 without spin–orbit coupling lay 0 to 1.1 eV above the measured optical gap."}, "notes": ["HSE06's band edges were sought on its k-mesh, at points where the ground state's bands lie at or near their edges, and where its own levels pointed to a narrower gap. So a place that symmetry doesn't fix is usually taken from those bands, and is only rough.", "The change that spin–orbit coupling makes to the gap is from HSE06 made self-consistent with it.", "Coordinates of k are in the reciprocal axes of the conventional cell.", "The remaining notes are on the crystal's structure and ground state.", "Few compounds of Pa have been made, so a missing competing phase is likelier than usual."], "values": {"band_gap_eV": 3.92, "gap_type": "indirect", "valence_top_at": "zone-boundary point k = (0.5, 0.5, 0)", "conduction_bottom_at": "zone-boundary point k = (1, 0, 0)", "least_direct_gap_eV": 4.12, "least_direct_gap_at": "near k = (0, 0.55, 0)", "band_gap_with_spin_orbit_eV": 3.67, "least_direct_gap_with_spin_orbit_eV": 3.94}, "structure": {"cell": {"a": 10.681, "b": 6.156, "c": 6.221, "beta": 125.5}, "sites": [["Tl", "2a", 0, 0, 0], ["Ba", "4i", 0.251, 0, 0.7583], ["Pa", "2d", 0, 0.5, 0.5], ["O", "4i", 0.2567, 0, 0.331], ["O", "8j", 0.0407, 0.2554, 0.7845]], "relaxed_in": "r²SCAN", "starting_structure": "a calculated one from the Alexandria database"}, "ground_state": {"method": "r²SCAN", "program": "dft", "energy_above_hull_meV_per_atom": 0, "band_gap_eV": 2.94, "band_gap_with_spin_orbit_eV": 2.71, "magnetic_order": "none"}, "run_times": {"this_property": ["HSE06 single point with band energies, 2 runs (10 atoms): 25 s (3×3×3 k-mesh, bands at 3 k-points) and 2.0 min (60 k-points, bands at 9 k-points) on 16 vCPUs (Intel Xeon).", "HSE06+SOC single point with band energies (10 atoms, 3×3×3 k-mesh, bands at 3 k-points): 2.6 min on 16 vCPUs (Intel Xeon).", "Together these used 81 vCPU-minutes."]}}